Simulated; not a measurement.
{"material": "amorphous SiO₂/largely crystalline HfO₂ with an oxide layer of 75% Ti and 25% W", "family": "dipole layers between amorphous silica and largely crystalline hafnia", "design": {"dopant": "W", "codopant": "Ti", "share": 75}, "added_cations_1e14_per_cm2": {"Ti": 5.44, "W": 1.81}, "method": "Learned potentials made this structure. NEP89 quenched the two films, and PET-MAD relaxed them, and then, with every mass set to 25 u, melted the middle of the stack at 5000 K, held it at 3200 K for 4.5 ps, cooled it to 1400 K in 9 ps and then to 100 K, and relaxed it. r²SCAN at 500 eV (PAW, Γ point, dipole correction) then relaxed it for up to 12 steps, towards 0.12 eV/Å. Atoms tagged 0 stayed where the potentials put them, and those tagged 2 moved as one body. The undoped stacks' and crystalline oxides' values were calculated beforehand in the DFT code, with the same PAW files. A threshold shift is the vacuum step of a blank, which is the same stack with a layer of HfO₂, less this stack's.", "check_against_measurements": "This method missed its check: for six elements, differences between mean shifts were 0.32 V off, where 0.25 was allowed and predicting no change gives 0.44. That supports a large change's direction, and not its size. The other quantities are unchecked. Measured with Ti alone, in other stacks: about +0.25 V for 1 nm of its oxide (Maeng et al., Applied Physics Letters 96, 082905, 2010). No measured shift was compared for W.", "limits": "There is no silicon channel, gate metal or fixed charge, and the layer was put at the interface by hand. The potentials have no explicit long-range electrostatics. PET-MAD's energies favour large dipoles more than r²SCAN's do, so it probably exaggerates differences between layers. The slab's free faces can set its gap. The melt's height is fixed by an assumed volume for each oxide, which the added thickness mostly repeats.", "note": "This is one small glass. Its step scatters from glass to glass by 0.6 to 1.2 V, depending on the layer, so only the mean of many is a prediction. A state's shares are as the DFT code divides it among the atoms, and another division would give other shares.", "zero_of_the_shifts": "The blank only adds HfO₂ to HfO₂, which should shift nothing, yet its vacuum step lies 0.26 ± 0.05 V from that of the stack with no layer, for an unknown cause. So the zero of these shifts is unsure by about that much, and those from the blank were mostly more negative than the measured ones. This layer's mean shift is negative from the blank and positive from the stack with no layer, so the calculation doesn't show which way it moves a threshold.", "threshold_shift_of_all_cells_V": {"mean": -0.244, "standard_error": 0.078, "cells": 125, "mean_from_the_stack_with_no_layer": 0.011}, "r2SCAN": {"vacuum_step_hafnia_less_silica_eV": -2.187, "slab_gap_eV": 3.337, "highest_filled_state_shares": {"Si": 0.02, "O": 0.94, "Hf": 0.01, "Ti": 0.02, "W": 0.01}, "lowest_empty_state_shares": {"Si": 0.01, "O": 0.22, "Hf": 0.01, "Ti": 0.64, "W": 0.12}, "threshold_shift_V": 0.165, "largest_force_left_eV_per_angstrom": 0.52, "dopants": {"Ti": {"effective_coordination_number": 4.17, "oxygen_bond_angstrom": 1.87, "share_of_its_oxygens_on_Si": 0.42, "share_of_its_oxygens_on_Hf": 0.42}, "W": {"effective_coordination_number": 4.14, "oxygen_bond_angstrom": 1.805, "share_of_its_oxygens_on_Si": 0.33, "share_of_its_oxygens_on_Hf": 0.11}}, "Si_O_Si_bridges": 40, "oxygens_on_one_Si": 16, "O_O_bonds": 0}, "structure_from_the_learned_potentials": {"cell_angstrom": [10.5, 10.5, 30.0], "elements": "Si O Si O Si O Si Si O O O Si O Si O O O Si O O O O Si O Si O O O O Si O O O O O O Si Si Si Si Si O O O O O Si O O O O O O O O O Si O O O Si Si O O O Si O Si O O Si Si O O Hf Hf O O Hf O Hf O O O O Hf Hf O Hf O Hf O O Hf O O O O O Hf O Hf O O O O Hf O O O O Hf O O Hf O O Hf Hf O O Hf O Hf Hf O Hf O O O Hf O O O Hf O O O O O O Hf Hf O O Ti W O O O Ti O O O Ti O Ti O W O O O O O O Ti Ti O O O", "tags": "01010000111111011111110110011001001011101000011110000010000101001101001012122112212112211222111221112121111122121111221112221212122122122212122211111111111111111111111111", "positions_angstrom": [[3.743, 9.258, 7.579], [5.031, 4.194, 10.866], [0.996, 9.025, 6.737], [3.727, 1.844, 11.183], [5.669, 6.847, 7.745], [3.729, 0.395, 7.792], [1.188, 6.043, 6.418], [9.689, 3.949, 6.186], [5.92, 9.32, 14.348], [1.193, 7.869, 10.776], [7.213, 5.638, 11.187], [8.707, 1.206, 9.658], [2.673, 1.096, 15.793], [1.427, 3.94, 10.915], [6.398, 7.084, 9.17], [6.337, 0.008, 20.156], [8.032, 4.154, 16.507], [8.066, 9.299, 11.546], [0.226, 4.775, 10.27], [8.849, 10.432, 10.655], [6.532, 9.737, 11.746], [0.119, 6.794, 13.24], [3.985, 4.706, 6.539], [2.073, 1.096, 13.12], [5.766, 2.704, 13.864], [5.349, 4.508, 5.613], [6.988, 3.467, 7.447], [8.768, 2.505, 10.66], [4.112, 10.132, 12.493], [10.188, 5.199, 8.852], [9.614, 4.097, 7.814], [7.645, 6.267, 14.518], [8.946, 6.193, 9.136], [3.477, 3.138, 6.777], [0.764, 2.52, 11.29], [4.702, 2.614, 8.859], [5.915, 5.018, 11.933], [5.652, 10.199, 13.036], [4.067, 3.1, 10.234], [4.295, 1.884, 7.475], [9.756, 2.646, 11.95], [2.595, 9.152, 6.429], [4.532, 5.652, 7.789], [8.241, 4.316, 5.481], [0.747, 9.041, 8.348], [2.65, 3.825, 9.899], [1.186, 7.837, 12.428], [8.266, 8.004, 10.652], [6.099, 1.252, 13.285], [8.18, 1.117, 6.443], [0.695, 7.567, 6.07], [9.844, 1.242, 8.452], [0.072, 10.287, 6.249], [0.232, 5.026, 5.6], [2.105, 10.29, 10.64], [2.716, 5.594, 6.014], [6.854, 4.629, 6.295], [5.634, 1.477, 6.662], [7.288, 1.22, 8.853], [6.424, 3.894, 12.987], [9.772, 1.103, 6.801], [0.671, 6.828, 17.244], [5.046, 8.304, 7.242], [3.22, 8.6, 8.972], [8.59, 8.793, 13.004], [7.696, 6.668, 10.029], [6.85, 6.189, 6.805], [1.775, 8.965, 9.689], [0.929, 5.877, 8.029], [10.278, 2.436, 6.002], [2.97, 0.56, 11.819], [7.044, 1.832, 7.357], [4.267, 8.267, 20.847], [3.066, 3.06, 22.506], [9.593, 9.768, 16.908], [1.817, 6.552, 24.093], [5.92, 4.806, 24.517], [4.496, 1.619, 20.821], [1.037, 9.872, 20.432], [0.67, 4.803, 24.519], [1.817, 3.054, 24.093], [7.902, 9.248, 18.006], [8.315, 3.054, 22.507], [6.379, 2.265, 18.384], [3.102, 3.749, 16.201], [9.729, 8.302, 22.989], [7.067, 3.054, 24.093], [4.978, 9.204, 17.858], [2.65, 2.513, 20.381], [0.672, 8.303, 24.513], [4.479, 8.306, 22.988], [5.594, 10.056, 22.703], [4.247, 6.383, 19.024], [3.427, 4.64, 18.013], [7.252, 7.519, 19.989], [0.672, 1.305, 24.516], [8.314, 6.557, 22.506], [10.14, 10.278, 19.027], [10.306, 5.933, 16.116], [6.395, 2.444, 20.305], [3.113, 4.808, 24.465], [6.207, 5.945, 18.955], [0.343, 6.551, 22.703], [6.586, 6.821, 16.962], [2.672, 0.127, 19.65], [9.63, 8.446, 20.869], [4.533, 9.846, 19.619], [6.681, 0.386, 16.318], [0.345, 3.055, 22.702], [3.063, 10.054, 22.505], [5.414, 4.687, 17.498], [9.73, 4.802, 22.99], [10.353, 3.598, 18.198], [6.269, 2.924, 15.376], [9.815, 1.906, 19.091], [8.328, 1.667, 20.291], [8.364, 1.308, 24.464], [1.816, 10.053, 24.09], [7.98, 9.447, 19.928], [1.579, 8.031, 20.07], [0.787, 1.592, 20.545], [9.73, 1.305, 22.989], [5.921, 1.304, 24.518], [7.065, 6.555, 24.092], [6.248, 8.888, 16.311], [3.114, 8.304, 24.463], [2.904, 6.689, 20.416], [3.114, 1.306, 24.458], [5.904, 4.378, 20.301], [8.361, 4.806, 24.461], [4.479, 4.806, 22.989], [9.844, 4.845, 20.978], [8.365, 8.305, 24.465], [8.314, 10.056, 22.507], [9.109, 6.438, 20.269], [5.593, 3.055, 22.704], [3.064, 6.555, 22.506], [5.922, 8.307, 24.516], [0.995, 3.21, 14.576], [0.341, 10.054, 22.703], [0.575, 8.403, 16.96], [4.482, 1.304, 22.987], [7.068, 10.055, 24.094], [5.593, 6.557, 22.702], [8.941, 1.345, 17.343], [7.174, 1.977, 16.783], [3.821, 6.543, 14.112], [4.986, 5.277, 14.933], [1.828, 4.71, 12.295], [4.119, 2.831, 13.812], [6.505, 5.253, 15.915], [10.151, 6.531, 18.526], [2.699, 7.558, 12.921], [8.108, 5.198, 18.931], [0.667, 4.9, 13.671], [4.246, 7.727, 15.318], [9.342, 4.885, 17.508], [3.113, 2.757, 18.565], [2.68, 2.58, 14.953], [9.762, 4.056, 12.797], [10.456, 0.182, 15.359], [2.053, 6.099, 17.635], [9.577, 1.397, 12.957], [2.325, 5.678, 14.616], [4.975, 6.181, 12.596], [0.405, 0.383, 13.684], [8.866, 7.487, 14.26], [0.699, 9.28, 12.946], [2.681, 4.642, 20.228], [8.463, 8.579, 15.673]]}, "structure_after_r2SCAN": {"cell_angstrom": [10.5, 10.5, 30.0], "elements": "Si O Si O Si O Si Si O O O Si O Si O O O Si O O O O Si O Si O O O O Si O O O O O O Si Si Si Si Si O O O O O Si O O O O O O O O O Si O O O Si Si O O O Si O Si O O Si Si O O Hf Hf O O Hf O Hf O O O O Hf Hf O Hf O Hf O O Hf O O O O O Hf O Hf O O O O Hf O O O O Hf O O Hf O O Hf Hf O O Hf O Hf Hf O Hf O O O Hf O O O Hf O O O O O O Hf Hf O O Ti W O O O Ti O O O Ti O Ti O W O O O O O O Ti Ti O O O", "tags": "01010000111111011111110110011001001011101000011110000010000101001101001012122112212112211222111221112121111122121111221112221212122122122212122211111111111111111111111111", "positions_angstrom": [[3.743, 9.258, 7.579], [4.851, 4.151, 10.94], [0.996, 9.025, 6.737], [3.853, 1.694, 11.187], [5.669, 6.847, 7.745], [3.729, 0.395, 7.792], [1.188, 6.043, 6.418], [9.689, 3.949, 6.186], [6.1, 9.211, 14.488], [1.086, 7.846, 10.672], [7.233, 5.318, 10.937], [8.697, 1.128, 9.639], [2.895, 1.144, 15.9], [1.36, 3.726, 10.831], [6.398, 7.084, 9.17], [7.171, 0.09, 20.012], [8.508, 4.124, 16.395], [8.165, 9.23, 11.581], [0.223, 4.694, 10.252], [8.859, 10.253, 10.5], [6.66, 9.694, 11.898], [0.257, 6.61, 13.088], [3.985, 4.706, 6.539], [2.146, 1.058, 13.1], [5.918, 2.666, 13.891], [5.349, 4.508, 5.613], [6.988, 3.467, 7.447], [8.674, 2.362, 10.713], [4.222, 10.044, 12.626], [10.188, 5.199, 8.852], [9.614, 4.097, 7.814], [7.994, 6.29, 14.443], [8.946, 6.193, 9.136], [3.477, 3.138, 6.777], [0.667, 2.317, 11.157], [4.702, 2.614, 8.859], [5.98, 4.867, 11.833], [5.768, 10.113, 13.183], [4.03, 2.986, 10.243], [4.295, 1.884, 7.475], [9.726, 2.475, 11.945], [2.595, 9.152, 6.429], [4.532, 5.652, 7.789], [8.241, 4.316, 5.481], [0.747, 9.041, 8.348], [2.572, 3.566, 9.82], [1.333, 7.624, 12.28], [8.153, 7.773, 10.938], [6.192, 1.154, 13.486], [8.18, 1.117, 6.443], [0.695, 7.567, 6.07], [9.844, 1.242, 8.452], [0.072, 10.287, 6.249], [0.232, 5.026, 5.6], [2.171, 10.188, 10.726], [2.716, 5.594, 6.014], [6.854, 4.629, 6.295], [5.634, 1.477, 6.662], [7.288, 1.22, 8.853], [6.533, 3.742, 12.858], [9.772, 1.103, 6.801], [1.156, 6.914, 17.064], [5.046, 8.304, 7.242], [3.22, 8.6, 8.972], [8.976, 8.952, 12.964], [7.67, 6.571, 10.023], [6.85, 6.189, 6.805], [1.774, 8.948, 9.674], [0.929, 5.877, 8.029], [10.278, 2.436, 6.002], [3.094, 0.444, 11.876], [7.044, 1.832, 7.357], [5.203, 8.313, 20.672], [4.164, 3.093, 22.319], [10.073, 9.873, 16.798], [2.915, 6.585, 23.905], [7.018, 4.839, 24.329], [5.273, 1.646, 20.638], [1.63, 9.942, 20.2], [1.768, 4.836, 24.332], [2.916, 3.087, 23.905], [8.443, 9.256, 17.909], [9.413, 3.086, 22.319], [6.768, 2.264, 18.091], [3.366, 3.763, 16.235], [10.827, 8.335, 22.801], [8.165, 3.088, 23.906], [5.625, 9.438, 17.827], [3.289, 2.531, 20.345], [1.771, 8.336, 24.325], [5.578, 8.339, 22.801], [6.692, 10.089, 22.516], [4.799, 6.536, 18.775], [3.904, 4.757, 17.944], [7.953, 7.548, 19.936], [1.77, 1.338, 24.328], [9.412, 6.59, 22.318], [10.602, 10.39, 18.936], [10.715, 6.037, 15.97], [6.915, 2.741, 19.962], [4.211, 4.841, 24.277], [6.781, 6.166, 18.826], [1.441, 6.584, 22.516], [7.065, 6.91, 16.898], [3.324, 0.332, 19.695], [10.482, 8.413, 20.68], [5.259, 10.044, 19.63], [7.514, 0.447, 16.042], [1.443, 3.088, 22.515], [4.162, 10.087, 22.317], [5.946, 4.741, 17.474], [10.828, 4.835, 22.802], [10.95, 3.734, 17.962], [6.569, 3.057, 15.325], [10.406, 2.109, 18.954], [8.838, 2.374, 19.963], [9.462, 1.341, 24.277], [2.914, 10.086, 23.902], [8.71, 9.413, 19.821], [2.452, 8.2, 19.913], [1.276, 1.599, 20.51], [10.828, 1.338, 22.801], [7.02, 1.337, 24.33], [8.164, 6.588, 23.904], [6.901, 9.038, 16.336], [4.212, 8.338, 24.276], [3.672, 6.792, 20.326], [4.212, 1.339, 24.27], [6.303, 4.637, 20.327], [9.459, 4.839, 24.274], [5.578, 4.839, 22.802], [10.784, 4.892, 20.771], [9.463, 8.338, 24.277], [9.412, 10.089, 22.32], [9.794, 6.383, 20.144], [6.691, 3.088, 22.517], [4.162, 6.588, 22.318], [7.02, 8.34, 24.328], [1.112, 3.179, 14.715], [1.439, 10.086, 22.515], [1.054, 8.511, 16.875], [5.58, 1.338, 22.8], [8.166, 10.088, 23.906], [6.691, 6.59, 22.514], [9.493, 1.47, 17.285], [7.757, 2.103, 16.601], [3.89, 6.432, 13.883], [5.247, 5.532, 15.022], [1.852, 4.362, 12.247], [4.276, 2.828, 13.871], [6.801, 5.278, 15.821], [10.659, 6.589, 18.356], [2.846, 7.079, 12.403], [8.615, 5.205, 18.861], [0.756, 4.717, 13.62], [3.852, 7.85, 14.828], [9.812, 4.946, 17.324], [3.746, 2.824, 18.567], [2.835, 2.605, 15.024], [9.81, 3.856, 12.824], [10.806, 0.275, 15.22], [2.548, 6.176, 17.394], [9.612, 1.198, 12.907], [2.49, 5.45, 14.43], [5.284, 6.134, 12.567], [0.529, 0.18, 13.5], [9.207, 7.498, 14.137], [1.139, 8.997, 13.11], [3.277, 4.771, 20.064], [8.996, 8.567, 15.586]]}, "run_times": ["melt and quench of 2 cells with the learned potential PET-MAD, 64 runs (170 atoms): 3,708 to 6,446 s each on 4 vCPUs (AMD EPYC).", "r²SCAN relaxation, 128 runs (170 atoms): 111 to 1,023 s each on 16 vCPUs (AMD EPYC, Intel Xeon).", "HSE06 single point, 4 runs (170 atoms): 633 to 946 s each on 16 vCPUs (AMD EPYC, Intel Xeon)."]}